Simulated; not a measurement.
{"formula": "MnCr2Se6", "space_group": "C2/m", "property": "surface energy and work function", "of": {"face": "(4 0 -1)", "terminations": ["Se, with Se at 1.05 Å, Mn at 1.66 Å, Se at 2.08 Å and Cr at 2.74 Å beneath it as cut", "Se, with Se at 1.03 Å, Cr at 1.69 Å, Se at 2.15 Å and Cr at 2.73 Å beneath it as cut"]}, "method": {"name": "r²SCAN+rVV10 on a slab", "program": "dft", "known_error": "In our r²SCAN tests on four faces of Fe and Ni, work functions were 0.25 to 1.0 eV too low, and Fe's mean surface energy matched measurement; other magnets' are untested."}, "notes": ["The slab was started in the crystal's magnetic order, and no other was tried at the face.", "The surface stress is rough: in our test on one face of a metal, it went from 0.8 to 1.9 N/m with the mesh and the thickness.", "Layers, chains or molecules can stay where the learned potential left them, with forces under the limit, so the outer atoms' moves are unsure.", "The moments are sizes, for each element's outermost atoms, however deep those lie. Each is within a sphere whose radius is about 0.4 of its atom's shortest bond, so a change in that bond at the face changes the value by that alone.", "The cut isn't flat, but goes round some atoms.", "The cut breaks 1.7 Cr–Se (2.50 Å) and 1.7 Mn–Se (2.48 Å) bonds per nm², for the two new faces together.", "The slab's two sides differ, so its energy and stress are their means, and any pair of numbers is in the order of the terminations.", "The slab is bare and stoichiometric. A learned potential (PET-OMat) chose its cut and starting positions, from which r²SCAN+rVV10 relaxed it, with its middle held. A reconstruction may have been missed, and no other thickness was tried.", "The remaining notes are on the crystal's structure and ground state.", "Without a U, r²SCAN+rVV10 can turn an insulating sulfide or selenide with moments into a metal, as r²SCAN did GaV₄S₈ in our tests, though most such metals had no gap in HSE06 either.", "r²SCAN+rVV10 can give a metal moments that are too large, or that the real one lacks, and can choose the wrong order."], "values": {"mean_surface_energy_J_per_m2": 0.47, "work_function_eV": [5.89, 5.8], "mean_tensile_surface_stress_averaged_over_directions_N_per_m": 0.6, "outer_atoms_move_out_from_slab_middle_A": [{"Se": -0.42}, {"Se": -0.35}], "moment_within_spheres_of_topmost_atoms_μB": [{"Mn": 3.23, "Cr": 2.7}, {"Mn": 3.23, "Cr": 2.31}], "their_moment_within_spheres_in_the_crystal_μB": [{"Mn": 3.23, "Cr": 2.69}, {"Mn": 3.23, "Cr": 2.69}]}, "structure": {"cell": {"a": 12.906, "b": 3.535, "c": 8.343, "beta": 104.61}, "sites": [["Mn", "2a", 0, 0, 0], ["Cr", "4i", 0.3315, 0, 0.6628], ["Se", "4i", 0.0285, 0, 0.3052], ["Se", "4i", 0.3072, 0, 0.3591], ["Se", "4i", 0.3628, 0, 0.9713]], "relaxed_in": "r²SCAN+rVV10", "starting_structure": "a calculated one from the Alexandria database", "slab": {"atoms": 36, "thickness_A": 12.8, "surface_cell": {"a": 3.53, "b": 16.4, "gamma": 83.8}}}, "ground_state": {"method": "r²SCAN+rVV10", "program": "dft", "energy_above_hull_meV_per_atom": 17, "magnetic_order": "ferromagnetic"}, "run_times": {"this_property": ["The learned potential PET-OMat, first guess at the structure, which DFT may not use (9 atoms): 10 s on 4 vCPUs (Intel Xeon).", "The learned potential PET-OMat, screening and relaxations of candidate slabs, 2 runs (at most 96 atoms): 1.9 min (1 face) and 4.2 min (14 faces) on 16 vCPUs.", "r²SCAN+rVV10 relaxation in a fixed cell, 2 runs (spin-polarised, cell with vacuum): 49 s (18 atoms, 44 k-points, 4 steps) and 4.2 min (36 atoms, 33 k-points, 5 steps) on 16 vCPUs.", "r²SCAN+rVV10 single point, 4 runs (spin-polarised): from 76 s (9 atoms, 1,344 k-points) to 7.0 min (36 atoms, 64 k-points, cell with vacuum) on 16 vCPUs, summing to 11 min.", "Together these used 6.1 vCPU-hours.", "These runs were for 2 cuts of its faces together."]}}